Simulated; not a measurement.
{"formula": "Na2CaNpO4", "space_group": "P2/m", "property": "Bader charges", "method": {"name": "r²SCAN+U (U = 1 eV on Np), with Bader's analysis of the density", "program": "our DFT code", "known_error": "In our tests on over 100 crystals, our DFT code's and VASP's mean charges of an element differed by 0.01 e in the median, and by about 0.3 e at most, in perchlorates, where our DFT code's match a calculation with all the electrons."}, "notes": ["A Bader charge is not an oxidation state: in a salt it's usually smaller, and in an alloy it also counts how the atoms share the space.", "Our own script averages the atoms' charges, and gives any maximum of the density on a bond between two like atoms of a non-metal or metalloid to those atoms.", "The values leave out spin–orbit coupling.", "The remaining notes are on the crystal's structure and ground state.", "The ground state's moments on neptunium are the spins alone, without the orbital moments that spin–orbit coupling brings. The real moments on neptunium, and their order, may be quite different, or they may vanish.", "r²SCAN+U can choose the wrong magnetic order, or give one to a crystal that really has none."], "caution": "The crystal's structure or ground state is in some doubt; see the notes after the results.", "structure": {"cell": {"a": 5.819, "b": 3.483, "c": 5.926, "beta": 109.18}, "sites": [["Na", "1a", 0, 0, 0], ["Na", "1f", 0, 0.5, 0.5], ["Ca", "1e", 0.5, 0.5, 0], ["Np", "1g", 0.5, 0, 0.5], ["O", "2m", 0.2872, 0, 0.7438], ["O", "2n", 0.2807, 0.5, 0.2723]], "relaxed_in": "r²SCAN+U (U = 1 eV on Np)", "starting_structure": "a calculated one from the Alexandria database"}, "values": {"mean_charges_e": {"Na": 0.87, "Ca": 1.54, "Np": 2.37, "O": -1.41}, "mean_basin_volumes_Å3": {"Na": 8.6, "Ca": 11.7, "Np": 16.8, "O": 16.9}}, "ground_state": {"method": "r²SCAN+U", "program": "our DFT code", "energy_above_hull_meV_per_atom": 9, "magnetic_order": "ferromagnetic", "kind_of_order_is_decided_in_this_method": false}, "notes_on_the_results": {"notes": ["The remaining notes are on the crystal's structure and ground state.", "The magnetic order is undecided, since the lowest states are too close to rank with confidence.", "The gap depends on the order: in r²SCAN+U and on the same k-points, another state, with opposed spins and no net moment, has a gap that is 0.34 eV wider."]}, "run_times": {"this_property": ["Our DFT code, r²SCAN+U single point with Bader charges (8 atoms, 360 k-points, spin-polarised): 24 s on 16 vCPUs (Intel Xeon)."]}}